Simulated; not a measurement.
{"formula": "Ag5(PO4)F2", "space_group": "Amm2", "property": "relaxed structure and formation energy", "method": {"name": "r²SCAN", "program": "dft", "known_error": "On oxides and halides in our tests, it missed measured formation enthalpies by 0.07 eV per atom and volumes by 1% on average. Its competing phases and elements may have used one too. Put on one zero, their energies agreed within 0.13 meV per atom in nine of ten, but about one magnetic run in fifty ended in another state."}, "notes": ["The hull is built from a list of measured and predicted phases of these elements, in the same method. Most of those were relaxed by a learned potential and then loosely by DFT, which in a few left the potential's cell as it was.", "In our tests the cohesive energies of 22 transition metals missed by 0.4 eV per atom on average, and a compound carries its elements' errors in proportion.", "A label such as Ag1 counts that element's sites, in the structure's order.", "The formation energy is relative to fcc Ag, black P (measured enthalpies usually start from red P or else from white P, which lies higher), O₂ molecules and F₂ molecules.", "Our list of phases has no other structure of this formula, so none was compared.", "r²SCAN puts Cu's and Ag's filled d levels too high, so such a compound's gap is typically 0.8 to 1.5 eV too narrow, and can close."], "caution": "Some of these results are doubtful; see the notes after them.", "structure": {"cell": {"a": 6.813, "b": 8.849, "c": 5.519}, "sites": [["Ag", "2a", 0, 0, 0], ["Ag", "8f", 0.2594, 0.1649, 0.3934], ["P", "2b", 0.5, 0, 0.8863], ["O", "4c", 0.3182, 0, 0.0546], ["O", "4e", 0.5, 0.1438, 0.7273], ["F", "4d", 0, 0.1886, 0.6669]], "relaxed_in": "r²SCAN", "before_relaxation": {"source": "a calculated one, made by putting other elements into a structure from the Materials Project or the Crystallography Open Database and relaxing it with the learned potential PET-OMat", "space_group": "Amm2", "cell": {"a": 6.805, "b": 9.764, "c": 5.455}, "sites": [["Ag", "2a", 0, 0, 0], ["Ag", "8f", 0.2719, 0.1877, 0.4118], ["P", "2b", 0.5, 0, 0.9628], ["O", "4c", 0.3146, 0, 0.1353], ["O", "4e", 0.5, 0.1313, 0.8003], ["F", "4d", 0, 0.1694, 0.6652]]}}, "values": {"formation_energy_eV_per_atom": -1.187, "energy_above_hull_meV_per_atom": 22, "cohesive_energy_eV_per_atom": 3.76, "band_gap_eV": 0.38, "gap_is_direct": false, "least_direct_gap_eV": 0.68, "density_g_per_cm3": 6.71, "volume_Å3_per_atom": 13.87, "magnetic_order": "none", "dimensions_of_bonding": 3, "is_polar": true, "nearest_neighbours_Å": {"P–O": 1.55, "Ag–O": 2.19, "Ag–F": 2.33}, "neighbours": {"Ag1": "2 O at 2.19 Å (164° apart), 4 F (2 at 2.48 and 2 at 2.91 Å) and 4 Ag at 3.16 Å", "Ag2": "2 F at 2.33 and 2.52 Å, 3 O (1 at 2.41, 1 at 2.47 and 1 at 2.53 Å) and 4 Ag (1 at 2.92, 2 at 3.14 and 1 at 3.16 Å)", "P": "4 O at 1.55 Å", "O1": "1 P at 1.55 Å and 3 Ag (1 at 2.19 and 2 at 2.41 Å)", "O2": "1 P at 1.55 Å and 4 Ag (2 at 2.47 and 2 at 2.53 Å)", "F": "6 Ag (5 at 2.33 to 2.52 and 1 at 2.91 Å)"}, "lowest_mixture_of_other_formulas": [{"formula": "Ag3PO4", "space_group": "C2/c", "share_of_atoms": 0.667, "formation_energy_eV_per_atom": -1.234, "structure_is_by_analogy": true}, {"formula": "AgF", "space_group": "P6_3/mmc", "share_of_atoms": 0.333, "formation_energy_eV_per_atom": -1.159, "structure_is_from": "our own calculations"}], "energy_above_that_mixture_meV_per_atom": 22}, "notes_on_the_results": {"notes": ["DFT reaches this structure both by itself and after a learned potential has taken the relaxation's first steps. No distortion of lower symmetry was looked for, except any that an order of spins or orbitals brings, so the crystal may be unstable against one.", "With a gap as narrow as this crystal's, r²SCAN can put the wrong valley lowest, as it does in Ge.", "In a separate calculation of its elastic constants at 0 K, a strain lowered the structure's energy, so it came out mechanically unstable. These values are for it undistorted.", "The crystal's relaxation moved far from the starting structure.", "Through its 2 O and 4 F, Ag1 shares edges with 8 Ag, and corners with 8 Ag (Ag–F–Ag 115 to 151°) and 2 P. Through its 3 O and 2 F, Ag2 shares edges with 6 Ag, and corners with 6 Ag (Ag–O/F–Ag 75 to 154°) and 3 P. Through its 4 O, P shares corners with 14 Ag.", "The Ag₃PO₄ in the mixture lies 12 meV per atom below a measured form, which is in space group P-43n (COD 1007043).", "The AgF in the mixture lies 20 meV per atom below a measured form, which is in space group Fm-3m (COD 9008598).", "No lower state came from starting with parallel or opposed spins.", "The band gap is indirect, from a point near k = (0.5, 0, 0.6) to Γ. The least direct gap lies at Γ. Here k is in the reciprocal axes of the conventional cell."]}, "run_times": {"relaxation_and_ground_state": ["The learned potential PET-MAD, first guess at the structure, which DFT may not use (12 atoms): 18 s on 4 vCPUs (AMD EPYC).", "r²SCAN single point, 9 runs (12 atoms): from 7 s (72 k-points, light settings) to 92 s (384 k-points) on 4 vCPUs, summing to 5.7 min.", "r²SCAN relaxation (12 atoms, 128 k-points, 6 steps): 14 s on 16 vCPUs (AMD EPYC).", "r²SCAN relaxation, 2 runs (12 atoms): 20 s (72 k-points, 9 steps) and 41 s (60 k-points, 2 steps) on 4 vCPUs.", "r²SCAN single point with band energies (12 atoms, 144 k-points, bands at 141 k-points): 13 s on 16 vCPUs (AMD EPYC).", "r²SCAN single point with band energies (12 atoms, 144 k-points, bands at 15 k-points): 19 s on 4 vCPUs (AMD EPYC).", "Together these used 36 vCPU-minutes."]}}